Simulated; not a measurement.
{"formula": "Ca11SnSb9", "space_group": "Iba2", "property": "Mössbauer parameters", "of": {"nucleus": "121Sb"}, "method": {"name": "r²SCAN+rVV10", "program": "dft", "known_error": "In our tests its isomer shifts missed 16 measured ones by 0.5 mm/s on average, and its quadrupole couplings missed 83 measured ones of various elements, three of them Sb's, by 10% in the median."}, "notes": ["The parameters are for atoms at rest. Velocities are for the γ ray of 37.13 keV. The coupling is eQVzz, for the ground level's tabulated quadrupole moment Q of −543 mb (Stone, IAEA, INDC(NDS)-0833, 2021). A site's number counts its element's sites in the structure's order.", "The isomer shift is against InSb, from the density at the nucleus by a straight line that is fitted to the measured shifts of 16 sites. In our tests that line put InSb itself at +0.47 mm/s, and not at zero. How well it ranks similar crystals hasn't been tested.", "Spin–orbit coupling is left out, which can move the gradients at and beside Sn and Sb. In our tests it moved some heavy elements' by next to nothing, and Bi's in Bi₂Se₃ by over half."], "values": {"sites": {"Sb1": {"isomer_shift_mm_per_s": 1.68, "quadrupole_coupling_mm_per_s": -4.55, "Vzz_1e21_V_per_m2": 10.4, "asymmetry": 0.04, "Vzz_axis": "along b"}, "Sb2": {"isomer_shift_mm_per_s": 0.4, "quadrupole_coupling_mm_per_s": -14.18, "Vzz_1e21_V_per_m2": 32.3, "asymmetry": 0.68, "Vzz_axis": "towards a neighbouring Sb"}, "Sb3": {"isomer_shift_mm_per_s": 0.74, "quadrupole_coupling_mm_per_s": -9.24, "Vzz_1e21_V_per_m2": 21.1, "asymmetry": 0.24, "Vzz_axis": "towards a neighbouring Sn"}, "Sb4": {"isomer_shift_mm_per_s": 0.22, "quadrupole_coupling_mm_per_s": -12.7, "Vzz_1e21_V_per_m2": 29.0, "asymmetry": 0.35, "Vzz_axis": "towards a neighbouring Sn"}, "Sb5": {"isomer_shift_mm_per_s": 1.22, "quadrupole_coupling_mm_per_s": 3.77, "Vzz_1e21_V_per_m2": -8.59, "asymmetry": 0.19, "Vzz_axis": "at 51° to its shortest bond (to Ca)"}}, "mean_isomer_shift_mm_per_s": 0.76}, "structure": {"cell": {"a": 11.898, "b": 12.504, "c": 16.731}, "sites": [["Ca", "4a", 0, 0, 0], ["Ca", "8c", 0.0727, 0.2779, 0.027], ["Ca", "8c", 0.0815, 0.271, 0.3432], ["Ca", "8c", 0.1665, 0.1766, 0.6848], ["Ca", "8c", 0.1827, 0.4468, 0.554], ["Ca", "8c", 0.185, 0.4433, 0.8144], ["Sn", "4a", 0, 0, 0.2937], ["Sb", "4b", 0, 0.5, 0.433], ["Sb", "8c", 0.0337, 0.3911, 0.1872], ["Sb", "8c", 0.1354, 0.1169, 0.1784], ["Sb", "8c", 0.1621, 0.1554, 0.8752], ["Sb", "8c", 0.175, 0.1755, 0.5017]], "relaxed_in": "r²SCAN+rVV10", "starting_structure": "a guess, made by putting other elements into another crystal's structure, and relaxing or resizing it with learned potentials"}, "ground_state": {"method": "r²SCAN+rVV10", "program": "dft", "energy_above_hull_meV_per_atom": 2, "magnetic_order": "none"}, "notes_on_the_results": {"notes": ["By Löwdin's projections, Sb2's valence shell holds 1.61 s and 3.93 p electrons, of which the p orbital along the axis of Vzz holds 1.02 electrons, and the two across it 1.46 each on average; Sb3's valence shell holds 1.60 s and 4.00 p electrons, of which the p orbital along the axis of Vzz holds 1.13 electrons, and the two across it 1.44 each on average; Sb4's valence shell holds 1.62 s and 3.96 p electrons, of which the p orbital along the axis of Vzz holds 1.07 electrons, and the two across it 1.45 each on average. These counts move charge from anions to cations, so they compare only between sites with like neighbours, and to about 0.03 electron. In our tests such counts followed large changes of a gradient, but not always those of about 10%. In a few test crystals an s electron was worth about −19 mm/s of shift, and a p electron +1.", "The remaining notes are on the crystal's structure and ground state.", "The ground state's Fermi level lies about 0.1 eV above a gap of about 0.7 eV, with 2 electrons between them for every 42 atoms."]}, "run_times": {"this_property": ["r²SCAN+rVV10 single point with electric field gradients, 2 runs (42 atoms): 53 s (48 k-points) and 1.8 min (96 k-points) on 16 vCPUs (AMD EPYC).", "r²SCAN+rVV10 single point (42 atoms, 72 k-points): 2.2 min on 16 vCPUs (AMD EPYC).", "Together these used 78 vCPU-minutes."]}}